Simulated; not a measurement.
{"formula": "LaTiP2", "space_group": "R-3m", "property": "electric field gradients and quadrupole couplings", "method": {"name": "r²SCAN", "program": "dft", "known_error": "In our tests on 74 crystals, 83 quadrupole couplings of various elements lay typically 10% from the measured ones, and within 25% four times in five, though small ones can be far off."}, "notes": ["The gradients are for atoms at rest. Vzz is the tensor's principal value of largest size. A coupling is the size of eQVzz/h, for the isotope's tabulated quadrupole moment Q (Stone, IAEA, INDC(NDS)-0833, 2021)."], "caution": "Some of these results are doubtful; see the notes after them.", "values": {"sites": {"La": {"Vzz_1e21_V_per_m2": -1.51, "asymmetry": 0.0, "Vzz_axis": "along c", "isotope": "139La", "quadrupole_coupling_size_MHz": 7.53, "highest_NQR_line_MHz": 1.61}, "Ti": {"Vzz_1e21_V_per_m2": -1.27, "asymmetry": 0.0, "isotope": "49Ti", "quadrupole_coupling_size_MHz": 7.6, "highest_NQR_line_MHz": 1.63}, "P": {"Vzz_1e21_V_per_m2": -0.13, "asymmetry": 0.0}}}, "structure": {"cell": {"a": 3.855, "c": 19.307}, "sites": [["La", "3a", 0, 0, 0], ["Ti", "3b", 0, 0, 0.5], ["P", "6c", 0, 0, 0.2344]], "relaxed_in": "r²SCAN", "starting_structure": "a calculated one from the Alexandria database"}, "ground_state": {"method": "r²SCAN", "program": "dft", "energy_above_hull_meV_per_atom": 149, "magnetic_order": "none"}, "notes_on_the_results": {"notes": ["At Ti and P, a coarser mesh of k-points may change the gradient by up to a quarter, or by 0.04 × 10²¹ V/m² where it is small."]}, "run_times": {"this_property": ["r²SCAN single point with electric field gradients, 2 runs (4 atoms): 9 s (5,324 k-points) and 18 s (13,500 k-points) on 16 vCPUs (Intel Xeon)."]}}